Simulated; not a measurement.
{"series": "elimination from an adsorbed fragment, as the face changes (reaction: SiH₂Cl* + H* → SiH₂* + HCl(g); crystal: 4H-SiC; cover of the other sites: H)", "what_changes": "the face", "about": "These values are gathered from the members' own records, and the series may have further members that aren't given here. A pair of members is compared in the methods that have both. The methods disagree on it if two put it in opposite orders, each by more than any stated margin, and it's otherwise too close to tell if one is within that margin. Signs are counted likewise. A percentage is null where the mean size is within the margin. Agreement between methods doesn't show that they're right.", "quantities": [{"quantity": "the barrier from the lowest earlier minimum on the surface to the saddle, in eV", "methods_and_checks": [{"for": ["(000-1), at two neighbouring top atoms (C–SiH₂Cl and C–H)", "(11-20), at two bonded surface atoms (Si–SiH₂Cl and C–H)"], "about": "Plane-wave PAW DFT on slabs in VASP 6.6.1, with no zero-point terms. A learned potential proposed the structures, r²SCAN+rVV10 converged them, and any other method is a single point on those. This sort of step hasn't been checked against measurements. Where 17 of our saddles' energies from the gas were set against experiments, mostly for small molecules on silicon and metals, r²SCAN+rVV10 was off by 0.38 eV on average (70% of their mean size), and too low in 16. On the same structures the error was 0.30 eV (55%) in rev-vdW-DF2, 0.28 eV (51%) in RPBE. These checks, and any counts of repeated searches, are from calculations in our DFT code, another code. On our DFT code's structures for 81 cases, VASP's barriers and energies differed from that code's by a mean 0.016 eV in r²SCAN+rVV10 (1.4% of their mean size), by 0.009 eV or less in HSE06-D3(BJ) and RPBE (under 1%), and by 0.031 eV in rev-vdW-DF2 (3%). In the 38 quickest of 64 cases that were repeated whole, r²SCAN+rVV10's values differed by a median 0.013 eV (1%). But three of those searches ended with another path or site, and had values up to fourfold, or 1.5 eV, apart. RPBE has no dispersion term, so can put a state that dispersion binds, as it does a large adsorbed molecule, far too high. The methods' agreement is therefore also counted without it. A value “on a cluster” is a hybrid's on the slab, corrected to the named method on a cluster that is cut from it, and so isn't independent of that hybrid's."}, {"for": ["(0001), at two neighbouring top atoms (Si–SiH₂Cl and Si–H)"], "about": "Plane-wave PAW DFT on slabs in VASP 6.6.1, with no zero-point terms. A learned potential proposed the structures, r²SCAN+rVV10 converged them, and any other method is a single point on those. This sort of step hasn't been checked against measurements. Where 17 of our saddles' energies from the gas were set against experiments, mostly for small molecules on silicon and metals, r²SCAN+rVV10 was off by 0.38 eV on average (70% of their mean size), and too low in 16. On the same structures the error was 0.30 eV (55%) in rev-vdW-DF2, 0.28 eV (51%) in RPBE. These checks, and any counts of repeated searches, are from calculations in our DFT code, another code. On our DFT code's structures for 81 cases, VASP's barriers and energies differed from that code's by a mean 0.016 eV in r²SCAN+rVV10 (1.4% of their mean size), by 0.009 eV or less in HSE06-D3(BJ) and RPBE (under 1%), and by 0.031 eV in rev-vdW-DF2 (3%). In the 38 quickest of 64 cases that were repeated whole, r²SCAN+rVV10's values differed by a median 0.013 eV (1%). But three of those searches ended with another path or site, and had values up to fourfold, or 1.5 eV, apart. RPBE has no dispersion term, so can put a state that dispersion binds, as it does a large adsorbed molecule, far too high. The methods' agreement is therefore also counted without it."}], "members": [{"member": "(000-1), at two neighbouring top atoms (C–SiH₂Cl and C–H)", "r²SCAN+rVV10": 2.89, "CCSD(T) on a cluster": 3.11, "HSE06-D3(BJ)": 2.88, "rev-vdW-DF2": 2.71, "RPBE": 2.69, "ωB97M-V on a cluster": 3.0}, {"member": "(0001), at two neighbouring top atoms (Si–SiH₂Cl and Si–H)", "note": "No path was found."}, {"member": "(11-20), at two bonded surface atoms (Si–SiH₂Cl and C–H)", "r²SCAN+rVV10": 3.65, "CCSD(T) on a cluster": 3.87, "HSE06-D3(BJ)": 3.66, "rev-vdW-DF2": 3.49, "RPBE": 3.61, "ωB97M-V on a cluster": 3.83}], "agreement": {"margin": 0.03, "all methods but CCSD(T) on a cluster and RPBE and ωB97M-V on a cluster": {"on_each_member's_sign": {"agree": 2, "disagree": 0}, "on_each_pair's_order": {"agree": 1, "disagree": 0}}, "all methods": {"on_each_member's_sign": {"agree": 2, "disagree": 0}, "on_each_pair's_order": {"agree": 1, "disagree": 0}}, "HSE06-D3(BJ) against r²SCAN+rVV10": {"on_each_member's_sign": {"agree": 2, "disagree": 0}, "on_each_pair's_order": {"agree": 1, "disagree": 0}, "mean_difference": 0.0, "mean_absolute_difference_as_percent_of_the_mean_size": 0.3, "mean_absolute_difference_in_changes_between_members_as_percent_of_their_mean_size": 2.6}, "rev-vdW-DF2 against r²SCAN+rVV10": {"on_each_member's_sign": {"agree": 2, "disagree": 0}, "on_each_pair's_order": {"agree": 1, "disagree": 0}, "mean_difference": -0.17, "mean_absolute_difference_as_percent_of_the_mean_size": 5.2, "mean_absolute_difference_in_changes_between_members_as_percent_of_their_mean_size": 2.6}, "CCSD(T) on a cluster against r²SCAN+rVV10": {"on_each_member's_sign": {"agree": 2, "disagree": 0}, "on_each_pair's_order": {"agree": 1, "disagree": 0}, "mean_difference": 0.22, "mean_absolute_difference_as_percent_of_the_mean_size": 6.7, "mean_absolute_difference_in_changes_between_members_as_percent_of_their_mean_size": 0.0}, "RPBE against r²SCAN+rVV10": {"on_each_member's_sign": {"agree": 2, "disagree": 0}, "on_each_pair's_order": {"agree": 1, "disagree": 0}, "mean_difference": -0.12, "mean_absolute_difference_as_percent_of_the_mean_size": 3.7, "mean_absolute_difference_in_changes_between_members_as_percent_of_their_mean_size": 21.1}, "ωB97M-V on a cluster against r²SCAN+rVV10": {"on_each_member's_sign": {"agree": 2, "disagree": 0}, "on_each_pair's_order": {"agree": 1, "disagree": 0}, "mean_difference": 0.145, "mean_absolute_difference_as_percent_of_the_mean_size": 4.4, "mean_absolute_difference_in_changes_between_members_as_percent_of_their_mean_size": 9.2}}}, {"quantity": "the largest rise on the whole way from the reactants to the products, any desorption included, in eV", "methods_and_checks": [{"for": ["(000-1), at two neighbouring top atoms (C–SiH₂Cl and C–H)", "(11-20), at two bonded surface atoms (Si–SiH₂Cl and C–H)"], "about": "Plane-wave PAW DFT on slabs in VASP 6.6.1, with no zero-point terms. A learned potential proposed the structures, r²SCAN+rVV10 converged them, and any other method is a single point on those. This sort of step hasn't been checked against measurements. Where 17 of our saddles' energies from the gas were set against experiments, mostly for small molecules on silicon and metals, r²SCAN+rVV10 was off by 0.38 eV on average (70% of their mean size), and too low in 16. On the same structures the error was 0.30 eV (55%) in rev-vdW-DF2, 0.28 eV (51%) in RPBE. These checks, and any counts of repeated searches, are from calculations in our DFT code, another code. On our DFT code's structures for 81 cases, VASP's barriers and energies differed from that code's by a mean 0.016 eV in r²SCAN+rVV10 (1.4% of their mean size), by 0.009 eV or less in HSE06-D3(BJ) and RPBE (under 1%), and by 0.031 eV in rev-vdW-DF2 (3%). In the 38 quickest of 64 cases that were repeated whole, r²SCAN+rVV10's values differed by a median 0.013 eV (1%). But three of those searches ended with another path or site, and had values up to fourfold, or 1.5 eV, apart. RPBE has no dispersion term, so can put a state that dispersion binds, as it does a large adsorbed molecule, far too high. The methods' agreement is therefore also counted without it. A value “on a cluster” is a hybrid's on the slab, corrected to the named method on a cluster that is cut from it, and so isn't independent of that hybrid's."}, {"for": ["(0001), at two neighbouring top atoms (Si–SiH₂Cl and Si–H)"], "about": "Plane-wave PAW DFT on slabs in VASP 6.6.1, with no zero-point terms. A learned potential proposed the structures, r²SCAN+rVV10 converged them, and any other method is a single point on those. This sort of step hasn't been checked against measurements. Where 17 of our saddles' energies from the gas were set against experiments, mostly for small molecules on silicon and metals, r²SCAN+rVV10 was off by 0.38 eV on average (70% of their mean size), and too low in 16. On the same structures the error was 0.30 eV (55%) in rev-vdW-DF2, 0.28 eV (51%) in RPBE. These checks, and any counts of repeated searches, are from calculations in our DFT code, another code. On our DFT code's structures for 81 cases, VASP's barriers and energies differed from that code's by a mean 0.016 eV in r²SCAN+rVV10 (1.4% of their mean size), by 0.009 eV or less in HSE06-D3(BJ) and RPBE (under 1%), and by 0.031 eV in rev-vdW-DF2 (3%). In the 38 quickest of 64 cases that were repeated whole, r²SCAN+rVV10's values differed by a median 0.013 eV (1%). But three of those searches ended with another path or site, and had values up to fourfold, or 1.5 eV, apart. RPBE has no dispersion term, so can put a state that dispersion binds, as it does a large adsorbed molecule, far too high. The methods' agreement is therefore also counted without it."}], "members": [{"member": "(000-1), at two neighbouring top atoms (C–SiH₂Cl and C–H)", "r²SCAN+rVV10": 2.89, "CCSD(T) on a cluster": 3.11, "HSE06-D3(BJ)": 2.88, "rev-vdW-DF2": 2.71, "RPBE": 2.69, "ωB97M-V on a cluster": 3.0}, {"member": "(0001), at two neighbouring top atoms (Si–SiH₂Cl and Si–H)", "note": "No path was found."}, {"member": "(11-20), at two bonded surface atoms (Si–SiH₂Cl and C–H)", "r²SCAN+rVV10": 3.65, "CCSD(T) on a cluster": 3.87, "HSE06-D3(BJ)": 3.66, "rev-vdW-DF2": 3.49, "RPBE": 3.61, "ωB97M-V on a cluster": 3.83}], "agreement": {"margin": 0.03, "all methods but CCSD(T) on a cluster and RPBE and ωB97M-V on a cluster": {"on_each_member's_sign": {"agree": 2, "disagree": 0}, "on_each_pair's_order": {"agree": 1, "disagree": 0}}, "all methods": {"on_each_member's_sign": {"agree": 2, "disagree": 0}, "on_each_pair's_order": {"agree": 1, "disagree": 0}}, "HSE06-D3(BJ) against r²SCAN+rVV10": {"on_each_member's_sign": {"agree": 2, "disagree": 0}, "on_each_pair's_order": {"agree": 1, "disagree": 0}, "mean_difference": 0.0, "mean_absolute_difference_as_percent_of_the_mean_size": 0.3, "mean_absolute_difference_in_changes_between_members_as_percent_of_their_mean_size": 2.6}, "rev-vdW-DF2 against r²SCAN+rVV10": {"on_each_member's_sign": {"agree": 2, "disagree": 0}, "on_each_pair's_order": {"agree": 1, "disagree": 0}, "mean_difference": -0.17, "mean_absolute_difference_as_percent_of_the_mean_size": 5.2, "mean_absolute_difference_in_changes_between_members_as_percent_of_their_mean_size": 2.6}, "CCSD(T) on a cluster against r²SCAN+rVV10": {"on_each_member's_sign": {"agree": 2, "disagree": 0}, "on_each_pair's_order": {"agree": 1, "disagree": 0}, "mean_difference": 0.22, "mean_absolute_difference_as_percent_of_the_mean_size": 6.7, "mean_absolute_difference_in_changes_between_members_as_percent_of_their_mean_size": 0.0}, "RPBE against r²SCAN+rVV10": {"on_each_member's_sign": {"agree": 2, "disagree": 0}, "on_each_pair's_order": {"agree": 1, "disagree": 0}, "mean_difference": -0.12, "mean_absolute_difference_as_percent_of_the_mean_size": 3.7, "mean_absolute_difference_in_changes_between_members_as_percent_of_their_mean_size": 21.1}, "ωB97M-V on a cluster against r²SCAN+rVV10": {"on_each_member's_sign": {"agree": 2, "disagree": 0}, "on_each_pair's_order": {"agree": 1, "disagree": 0}, "mean_difference": 0.145, "mean_absolute_difference_as_percent_of_the_mean_size": 4.4, "mean_absolute_difference_in_changes_between_members_as_percent_of_their_mean_size": 9.2}}}, {"quantity": "the reaction energy, in eV", "methods_and_checks": [{"for": ["(000-1), at two neighbouring top atoms (C–SiH₂Cl and C–H)", "(11-20), at two bonded surface atoms (Si–SiH₂Cl and C–H)"], "about": "Plane-wave PAW DFT on slabs in VASP 6.6.1, with no zero-point terms. A learned potential proposed the structures, r²SCAN+rVV10 converged them, and any other method is a single point on those. This sort of step hasn't been checked against measurements. Where 17 of our saddles' energies from the gas were set against experiments, mostly for small molecules on silicon and metals, r²SCAN+rVV10 was off by 0.38 eV on average (70% of their mean size), and too low in 16. On the same structures the error was 0.30 eV (55%) in rev-vdW-DF2, 0.28 eV (51%) in RPBE. These checks, and any counts of repeated searches, are from calculations in our DFT code, another code. On our DFT code's structures for 81 cases, VASP's barriers and energies differed from that code's by a mean 0.016 eV in r²SCAN+rVV10 (1.4% of their mean size), by 0.009 eV or less in HSE06-D3(BJ) and RPBE (under 1%), and by 0.031 eV in rev-vdW-DF2 (3%). In the 38 quickest of 64 cases that were repeated whole, r²SCAN+rVV10's values differed by a median 0.013 eV (1%). But three of those searches ended with another path or site, and had values up to fourfold, or 1.5 eV, apart. RPBE has no dispersion term, so can put a state that dispersion binds, as it does a large adsorbed molecule, far too high. The methods' agreement is therefore also counted without it. A value “on a cluster” is a hybrid's on the slab, corrected to the named method on a cluster that is cut from it, and so isn't independent of that hybrid's."}, {"for": ["(0001), at two neighbouring top atoms (Si–SiH₂Cl and Si–H)"], "about": "Plane-wave PAW DFT on slabs in VASP 6.6.1, with no zero-point terms. A learned potential proposed the structures, r²SCAN+rVV10 converged them, and any other method is a single point on those. This sort of step hasn't been checked against measurements. Where 17 of our saddles' energies from the gas were set against experiments, mostly for small molecules on silicon and metals, r²SCAN+rVV10 was off by 0.38 eV on average (70% of their mean size), and too low in 16. On the same structures the error was 0.30 eV (55%) in rev-vdW-DF2, 0.28 eV (51%) in RPBE. These checks, and any counts of repeated searches, are from calculations in our DFT code, another code. On our DFT code's structures for 81 cases, VASP's barriers and energies differed from that code's by a mean 0.016 eV in r²SCAN+rVV10 (1.4% of their mean size), by 0.009 eV or less in HSE06-D3(BJ) and RPBE (under 1%), and by 0.031 eV in rev-vdW-DF2 (3%). In the 38 quickest of 64 cases that were repeated whole, r²SCAN+rVV10's values differed by a median 0.013 eV (1%). But three of those searches ended with another path or site, and had values up to fourfold, or 1.5 eV, apart. RPBE has no dispersion term, so can put a state that dispersion binds, as it does a large adsorbed molecule, far too high. The methods' agreement is therefore also counted without it."}], "members": [{"member": "(000-1), at two neighbouring top atoms (C–SiH₂Cl and C–H)", "r²SCAN+rVV10": 2.92, "CCSD(T) on a cluster": 2.93, "HSE06-D3(BJ)": 2.91, "rev-vdW-DF2": 2.73, "RPBE": 2.27, "ωB97M-V on a cluster": 2.93}, {"member": "(0001), at two neighbouring top atoms (Si–SiH₂Cl and Si–H)", "r²SCAN+rVV10": 2.22, "HSE06-D3(BJ)": 2.2, "rev-vdW-DF2": 2.04, "RPBE": 1.64}, {"member": "(11-20), at two bonded surface atoms (Si–SiH₂Cl and C–H)", "r²SCAN+rVV10": 3.07, "CCSD(T) on a cluster": 3.07, "HSE06-D3(BJ)": 3.09, "rev-vdW-DF2": 2.95, "RPBE": 2.59, "ωB97M-V on a cluster": 3.09}], "agreement": {"margin": 0.03, "all methods but CCSD(T) on a cluster and RPBE and ωB97M-V on a cluster": {"on_each_member's_sign": {"agree": 3, "disagree": 0}, "on_each_pair's_order": {"agree": 3, "disagree": 0}}, "all methods": {"on_each_member's_sign": {"agree": 3, "disagree": 0}, "on_each_pair's_order": {"agree": 3, "disagree": 0}}, "HSE06-D3(BJ) against r²SCAN+rVV10": {"on_each_member's_sign": {"agree": 3, "disagree": 0}, "on_each_pair's_order": {"agree": 3, "disagree": 0}, "mean_difference": -0.00333, "mean_absolute_difference_as_percent_of_the_mean_size": 0.6, "mean_absolute_difference_in_changes_between_members_as_percent_of_their_mean_size": 4.7}, "rev-vdW-DF2 against r²SCAN+rVV10": {"on_each_member's_sign": {"agree": 3, "disagree": 0}, "on_each_pair's_order": {"agree": 3, "disagree": 0}, "mean_difference": -0.163, "mean_absolute_difference_as_percent_of_the_mean_size": 6.0, "mean_absolute_difference_in_changes_between_members_as_percent_of_their_mean_size": 8.2}, "RPBE against r²SCAN+rVV10": {"on_each_member's_sign": {"agree": 3, "disagree": 0}, "on_each_pair's_order": {"agree": 3, "disagree": 0}, "mean_difference": -0.57, "mean_absolute_difference_as_percent_of_the_mean_size": 20.8, "mean_absolute_difference_in_changes_between_members_as_percent_of_their_mean_size": 20.0}, "CCSD(T) on a cluster against r²SCAN+rVV10": {"on_each_member's_sign": {"agree": 2, "disagree": 0}, "on_each_pair's_order": {"agree": 1, "disagree": 0}, "mean_difference": 0.005, "mean_absolute_difference_as_percent_of_the_mean_size": 0.2, "mean_absolute_difference_in_changes_between_members_as_percent_of_their_mean_size": 6.7}, "ωB97M-V on a cluster against r²SCAN+rVV10": {"on_each_member's_sign": {"agree": 2, "disagree": 0}, "on_each_pair's_order": {"agree": 1, "disagree": 0}, "mean_difference": 0.015, "mean_absolute_difference_as_percent_of_the_mean_size": 0.5, "mean_absolute_difference_in_changes_between_members_as_percent_of_their_mean_size": 6.7}}}]}